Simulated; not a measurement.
{"film": "amorphous Ga–Zn oxide (Ga:Zn = 1:5)", "defect": "one H in an oxygen vacancy", "method": "Plane-wave PAW DFT in VASP 6.6.1, with the potentials In_d, Ga_d_GW, Zn, O and H, at 450 eV, in a periodic amorphous cell of about 72 metal atoms, made self-consistent at the one k-point (¼, ¼, ¼). Each run begins with a rough one in PBEsol, which in a charged cell gives a BRMIX warning, as it starts from neutral atoms. Every run is a single point at a structure that r²SCAN relaxed in our DFT code, in a cell that a learned potential had quenched. A defect's structure is a minimum from a search about one site. It needn't be the lowest there, nor its charge the stable one. The cell has one defect for about 100 O, and a uniform background cancels any charge. Its O are matched to the perfect film's by the least movement, which also names any vacant site, and a distance from the defect is from the nearest of that site and its H. r²SCAN and LAK are meta-GGAs, and HSE06 is a screened hybrid. A quadrupole coupling, as NMR sees it, is C_Q = eQV_zz/h, where V_zz is the largest principal value in size of the electric field gradient at the nucleus, with the atoms at rest and no spin. η is that tensor's asymmetry, from 0 to 1, and near 1 the sign of C_Q means little. Q is 2.85783 for ²H, −25.58 for ¹⁷O, 772 for ¹¹⁵In, 107 for ⁷¹Ga and 122 for ⁶⁷Zn, in mb (Pyykkö, Mol. Phys. 116, 1328, 2018), the last good to 8%. The cores are frozen, so their polarisation is left out. The atoms described are any H, any hydroxyl's O, the nearest metal to any H on metal and, where electrons are trapped, the nearby metal or pair of metals whose spheres gain most s electrons in r²SCAN. Beside an H, those must also match the metals that hold the electrons in our DFT code. If that leaves no O or no metal, the most changed one is added, which is that within 4 Å whose 1s level the defect moves most, up or down. In, Ga and Zn count as bonded to O within 2.65, 2.35 and 2.5 Å, and to H within 2.45, 2.2 and 2.25, and H to O within 1.3.", "film's_making": "The film is modelled by 7 cubic, periodic and stoichiometric cells of 150 atoms, with no surface and no hydrogen of their own. A learned potential cooled each from a melt, at 30 K/ps from 1,900 to 700 K, at no pressure. Most compositions were cooled more slowly, but those like this one then tend to crystallise. 1 more of this film's cells was dropped for beginning to crystallise. r²SCAN relaxed the cells to zero pressure, though a cube keeps a shear stress of about 1 GPa, and aged them: it put a vacancy (neutral, and +2) or a proton at each O, or a hydride beside each metal atom, relaxed, undid that and relaxed again, and kept any form that was over 0.04 eV lower with no O–O or metal–metal bond. A wider search can still find lower ones. A sputtered or ALD film isn't made so, and its structure may differ.", "known_errors": "Against PySCF's r²SCAN with all electrons in 11 small molecules, the gradients at In, Ga and Zn were on average 10 to 12% too small with the usual potentials, and 2 to 4% with semicore ones, which free the next s and p shells. With either they were about 4% too small at O, and 3% too large at H. In four cells of amorphous InGaZnO₄, semicore potentials raised In's by 10%, Ga's by 9% and Zn's by 4%. No value here is corrected for that. In five defects' cells with the usual potentials, a cutoff of 600 eV or four k-points moved an element's in r²SCAN by under 1% on average. No larger cell was tried, and no second code has repeated a film.", "lab_check": "Against seven measured couplings of Zn, Ga and O in crystalline oxides and hydroxides, r²SCAN's median miss was 20%, which misses our bar of 15%, LAK's 20% and HSE06's 18%. r²SCAN's were 20 to 26% too small at three Ga, 43% at the one Zn, and up to 17% too large at three O. With semicore potentials, which we tried afterwards, its median miss was 18%. We found none at In or H, or in a film.", "series": "Quadrupole couplings: single H atoms in oxygen vacancies in amorphous Ga–Zn oxide (Ga:Zn = 1:5)", "cell": {"name": "cell 3, site 90", "atoms_with_no_defect": "Ga12 Zn60 O78", "side_Å": 12.41, "film's_density_g/cm³": 5.27}, "charge": "+1", "hydrogen_is": "H on metal", "metals_about_the_vacant_site_in_the_perfect_film": "Zn4", "atoms_within_4_Å_of_the_defect_or_described_below,_by_their_numbers_in_this_cell,_xyz_in_Å": "the vacant site: 0.16 0.42 0.43; H 149: 0.00 0.00 0.00; Zn 45: 1.17 0.22 -1.16; Zn 22: -1.60 0.09 -0.47; Zn 38: 0.24 2.41 0.80; Zn 58: 0.45 0.10 2.77; O 128: 1.98 1.88 -0.22; O 117: -2.25 1.58 0.50; O 127: -2.06 -1.75 -0.16; O 109: -0.22 1.98 2.65; O 126: 2.26 -0.34 2.08; O 119: 2.59 -0.95 -0.73; Ga 0: -1.06 -2.44 1.28; O 141: -0.92 -1.29 2.71; O 124: 0.65 1.09 -2.81; Zn 13: 2.16 -2.00 0.91; Zn 44: 3.29 0.55 0.61; O 79: -0.44 3.24 -0.83; O 85: 0.59 -3.02 0.79; O 116: -2.20 0.09 -2.35; Zn 39: 1.44 2.83 -1.91; Ga 2: -0.80 0.19 -3.52; Zn 49: -1.89 -2.29 -2.10; O 107: 1.41 3.88 1.61; Zn 55: -2.39 3.12 -0.65", "nuclei": [{"nucleus": "²H of atom 149", "is": "an H on metal", "neighbours_(and_how_many_O_each_metal_has)": "Zn at 1.66 Å (3 O), Zn at 1.67 Å (3 O); nearest O at 2.71 and 2.74 Å", "C_Q_MHz": {"r²SCAN": 0.057, "LAK": 0.059, "HSE06": 0.059}, "η": {"r²SCAN": 0.55, "LAK": 0.54, "HSE06": 0.56}}, {"nucleus": "¹⁷O of atom 141", "is": "the most changed O within 4 Å", "neighbours_(and_how_many_O_each_metal_has)": "Ga at 1.84 Å (4 O), Zn at 1.93 Å (4 O), Zn at 1.96 Å (4 O)", "from_the_defect_Å": 3.05, "in_the_perfect_film": "Ga at 1.89 Å (4 O), Zn at 1.96 Å (4 O), Zn at 2.08 Å (5 O), Zn at 2.23 Å (4 O)", "moved_from_there_Å": 0.52, "in_the_perfect_film_in_r²SCAN": {"C_Q_MHz": 2.69, "η": 0.42}, "C_Q_MHz": {"r²SCAN": 5.16, "LAK": 4.69, "HSE06": 5.38}, "η": {"r²SCAN": 0.11, "LAK": 0.1, "HSE06": 0.11}}, {"nucleus": "⁶⁷Zn of atom 45", "is": "the nearest metal to an H on metal", "neighbours": "O at 1.89, 1.94 and 2.07 Å; H at 1.66 Å; nearest metal Zn at 2.73 Å", "from_the_defect_Å": 1.66, "in_the_perfect_film": "O at 1.89, 1.93, 1.95 and 2.11 Å; nearest metal Zn at 2.66 Å", "moved_from_there_Å": 0.25, "in_the_perfect_film_in_r²SCAN": {"C_Q_MHz": 25.6, "η": 0.4}, "C_Q_MHz": {"r²SCAN": 21.5, "LAK": 22.1, "HSE06": 22.2}, "η": {"r²SCAN": 0.87, "LAK": 0.82, "HSE06": 0.87}}], "other_atoms_within_4_Å": {"columns": "the atom (and its neighbours), its distance from the defect in Å, C_Q in MHz in the perfect film in r²SCAN, the same here in r²SCAN, LAK and HSE06, and η here in r²SCAN", "rows": ["Zn 22 (3 O and 1 H, was 4 O) 1.67 24.0 -18.0 -18.0 -18.5 0.71", "Zn 38 (4 O, was 5 O) 2.03 25.0 -23.1 -23.5 -24.0 0.70", "Zn 58 (4 O, was 5 O) 2.38 9.0 17.3 17.7 17.7 0.19", "O 128 (Zn5) 2.42 2.49 1.50 1.37 1.59 0.62", "O 117 (Zn3, was Zn4) 2.67 2.56 2.87 2.71 2.97 0.53", "O 127 (GaZn3) 2.71 2.53 2.36 2.07 2.52 0.52", "O 109 (GaZn3) 2.74 2.01 -2.16 -2.02 -2.22 0.97", "O 126 (Zn4) 2.77 -1.97 -2.67 -2.60 -2.72 0.61", "O 119 (GaZn3) 2.86 3.15 3.30 3.11 3.41 0.44", "Ga 0 (4 O) 2.95 -14.6 12.3 12.3 13.0 0.46", "O 124 (GaZn3) 3.08 5.17 5.40 5.04 5.58 0.14", "Zn 13 (4 O) 3.08 15.3 -17.9 -18.0 -18.6 0.89", "Zn 44 (5 O) 3.14 -20.2 -17.5 -17.8 -18.1 0.08", "O 79 (GaZn3) 3.15 2.40 -2.27 -2.14 -2.41 0.70", "O 85 (GaZn2) 3.18 4.52 4.68 4.22 4.89 0.24", "O 116 (GaZn3) 3.22 3.26 3.22 3.00 3.40 0.15", "Zn 39 (5 O) 3.60 13.7 18.2 18.6 18.4 0.19", "Ga 2 (4 O) 3.61 -12.7 -13.3 -13.2 -13.9 0.11", "Zn 49 (5 O) 3.64 -10.4 -12.8 -13.1 -13.4 0.28", "O 107 (GaZn3) 3.87 -2.48 -2.80 -2.72 -2.89 0.45", "Zn 55 (4 O) 3.87 14.0 -13.8 -14.0 -14.4 0.72"]}, "run_times": ["r²SCAN ground state, with core levels and field gradients, in VASP, 2 runs (150 atoms): 293 to 329 s each on 16 vCPUs (AMD EPYC).", "LAK ground state, with core levels and field gradients, in VASP (150 atoms): 478 s on 16 vCPUs (Intel Xeon).", "HSE06 ground state, with core levels and field gradients, in VASP (150 atoms): 2,453 s on 16 vCPUs (Intel Xeon)."]}